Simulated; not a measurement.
{"formula": "Sc3RuGa2", "space_group": "P4/mmm", "property": "surface energy and work function", "of": {"face": "(0 0 1)", "terminations": ["Sc, with Ru at 1.50 Å beneath it as cut", "Ga, with Sc at 1.73 Å beneath it as cut"]}, "method": {"name": "r²SCAN on a slab", "program": "dft", "known_error": "In our r²SCAN tests, work functions were 0.2 eV too low on average and up to 0.7 (37 faces of 16 crystals), and five elements' mean surface energies within 21% of measurement; compounds' are untested."}, "notes": ["The surface stress is rough: in our test on one face of a metal, it went from 0.8 to 1.9 N/m with the mesh and the thickness.", "The cut breaks 36.6 Sc–Ga (2.88 Å), 9.2 Ru–Ga (3.18 Å) and 9.2 Sc–Sc (3.41 Å) bonds per nm², for the two new faces together.", "The slab's two sides differ, so its energy and stress are their means, and any pair of numbers is in the order of the terminations.", "The slab is bare and stoichiometric. A learned potential (PET-OMat) chose its cut and starting positions, from which r²SCAN relaxed it, with its middle held. A reconstruction may have been missed, and no other thickness was tried."], "values": {"mean_surface_energy_J_per_m2": 1.42, "work_function_eV": [3.04, 4.16], "mean_tensile_surface_stress_averaged_over_directions_N_per_m": 1.6, "outer_atoms_move_out_from_slab_middle_A": [{"Sc": 0.0}, {"Ga": -0.15}]}, "structure": {"cell": {"a": 3.304, "c": 9.819}, "sites": [["Sc", "1a", 0, 0, 0], ["Sc", "2g", 0, 0, 0.3474], ["Ru", "1d", 0.5, 0.5, 0.5], ["Ga", "2h", 0.5, 0.5, 0.1765]], "relaxed_in": "r²SCAN", "starting_structure": "a calculated one from the Open Quantum Materials Database", "slab": {"atoms": 12, "thickness_A": 19.6, "surface_cell": {"a": 3.3, "b": 3.3, "gamma": 90.0}}}, "ground_state": {"method": "r²SCAN", "program": "dft", "energy_above_hull_meV_per_atom": 0, "magnetic_order": "none"}, "run_times": {"this_property": ["The learned potential PET-OMat, first guess at the structure, which DFT may not use (6 atoms): 24 s on 4 vCPUs (Intel Xeon).", "The learned potential PET-OMat, screening and relaxations of candidate slabs, 3 runs (at most 112 atoms): from 25 s (1 face) to 2.3 min (14 faces) on 16 vCPUs (Intel Xeon), summing to 3.4 min.", "r²SCAN relaxation in a fixed cell, 4 runs (cell with vacuum): from 18 s (12 atoms, 121 k-points, 4 steps) to 59 s (30 atoms, 44 k-points, 5 steps) on 16 vCPUs, summing to 2.6 min.", "r²SCAN single point, 4 runs: from 18 s (6 atoms, 2,023 k-points) to 2.0 min (6 atoms, 2,142 k-points) on 4 vCPUs (Intel Xeon), summing to 4.6 min.", "r²SCAN single point, 4 runs: from 16 s (12 atoms, 1,020 k-points) to 2.1 min (60 atoms, 51 k-points, cell with vacuum) on 16 vCPUs, summing to 4.2 min.", "Together these used 3.1 vCPU-hours.", "These runs were for 4 cuts of its faces together."]}}